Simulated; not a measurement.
{"fragment": "Cl", "formula": "Cl", "covered_by": "Cl*, 12 in the cell, or 7.9 a nm²", "face": "TaSi₂(10-12)", "about": "Part of a network of reactions for the thermal atomic layer deposition of TaSi2 on itself. The slab was cut from the crystal at rev-vdW-DF2's lattice (a = 4.800, c = 6.586 Å), and is 7.6 Å thick, with its lowest 52% of atoms held and Si outermost. In rev-vdW-DF2 it had the lowest surface energy of 24 endings of 6 low-index faces that aren't polar, each in its smallest cell, at chemical potentials midway between those of the film's equilibria with its two neighbouring solids. In rev-vdW-DF2's tests of this slab with Cl, CO and an adatom, a finer k-mesh than the energies' moved an energy of adsorption by up to 0.009 eV (0.6%), a wider cell (where the site was the same) by 0.01 eV (0.7%), and more held layers by 0.06 eV (3.8%), where the percentages are of those energies' mean size.", "method": "Plane-wave PAW DFT in our DFT code. rev-vdW-DF2 made the structures and vibrations, from starts that learned potentials proposed, and r²SCAN+rVV10, optB88-vdW and RPBE are single points on those structures. optB88-vdW is close kin to rev-vdW-DF2, so their agreement shows little. RPBE has no dispersion, so it binds large fragments too weakly, to the slab and to each other. A star marks what is adsorbed. Energies are electronic, with no zero-point energy unless they say so. PET-MAD ran with D3 dispersion. The slab is Ta27Si60, with its lowest 45 atoms held, in a cell of 1.53 nm² by 22.5 Å, with a dipole correction. Its k-mesh is 2×2 shifted for structures and 3×3 shifted for energies, which are extrapolated from a Gaussian smearing of 0.2 eV. Each energy had a search for lower electronic states. rev-vdW-DF2's also tested for a magnet, and the other methods have spin only where it found one. In a bond or a structure the slab's atoms are marked (s) and the layer's (l), and z is from the slab's highest atom under the layer alone. Atoms count as bonded within 1.22 times the sum of their covalent radii plus 0.1 Å, and hollows of different stacking aren't told apart. Wavenumbers are with the slab held still, so by the reduced mass the stretch of a bond to one of its atoms is too low, by up to about half where that atom is much the lighter. The layer is held still too, so the stretch of a heavy atom's bond to one of its light atoms can be several times too low. The layer's copies are spectators, and whatever the equation names is added to them. Every structure has that same count, which stay whole on the slab but are arranged anew, and its energy is taken against the layer alone, as its own search arranged it, which needn't be the lowest way. What is added can squeeze the spectators into the rest of a small cell, which can cost more than on a wide face at this coverage. Only a metal atom that is added, bare or in a complex, may bond to spectators, and not if one of its ligands is their like. Any other bond to one counts as another species, and so as another step. Whether such a layer would form, or last at a process's temperature, isn't tested here.", "the_layer_alone_in_rev-vdW-DF2": {"copies_by_their_bonds": {"Cl to 1 Si and 1 Ta": 6, "Cl to 1 Si": 5, "Cl to 2 Ta": 1}, "it_rebuilds_the_face": "It moves atoms of the slab by up to about 1.3 Å."}, "known_errors": ["Against 9 binding energies of H, O and small molecules on Ru, Rh and Ir, derived from measurements, the mean absolute error was 0.33 eV (29% of the mean size) in rev-vdW-DF2, 0.49 (43%) in r²SCAN+rVV10, 0.33 (29%) in optB88-vdW and 0.29 (25%) in RPBE. In rev-vdW-DF2, all of them were too strong. RPBE's error is mostly that of NH₃ and two alkanes, which it binds too weakly or not at all. In rev-vdW-DF2, 7 differences between them of over 0.2 eV (0.61 on average) were 25% off, and 100% had the right sign. So rev-vdW-DF2 missed our pass mark (0.2 eV and 25%, with differences under 50% off and 85% right in sign). Trends between faces are barely tested. No measured case had a halogen, a precursor or a large ligand, or was on Mo or a compound.", "That check is of clean faces. Among spectators only two values were checked, water's binding among O on Ru and CO's barrier to burning among O on Rh (with 0.44 of a layer, against the measured 0.5), and the mean absolute error was 0.18 eV (20% of the mean size) in rev-vdW-DF2, 0.33 (37%) in r²SCAN+rVV10, 0.18 (21%) in optB88-vdW and 0.27 (30%) in RPBE. These are too few for a pass.", "A lower arrangement may exist. A fragment that is no step's reactant has seldom had such a start.", "Of 161 random states and tops on covered faces, a search twice as long from another seed found one lower by over 0.1 eV for 29 (18%), by 1.12 eV at most, and only a higher one for 25. It found one for 1 of the 2 that had none.", "In 14 random cases with no spin in the narrower cells, VASP's r²SCAN+rVV10 gave the saddles' heights over their two ends within 0.008 eV of this program's on average (1.0% of their mean size), and 0.04 eV at worst."], "search": "The learned potential PET-MAD relaxed 118 starts, and then 64 changes to the lowest. Some were set aside, as one of the slab's atoms left its site (9 starts). Another learned potential relaxed the lowest again. DFT relaxed 5 of the proposed structures.", "reaction": "Cl(g) → Cl*", "its_energy_eV": {"covered": {"rev-vdW-DF2": -2.91, "r²SCAN+rVV10": -2.87, "optB88-vdW": -2.84, "RPBE": -2.04, "range": "0.87 eV, 33% of their mean size (0.07 eV without RPBE)", "signs": "agree"}, "clean": {"rev-vdW-DF2": -3.62, "r²SCAN+rVV10": -3.72, "optB88-vdW": -3.57, "RPBE": -3.11}}, "rise_from_the_clean_face_eV": {"rev-vdW-DF2": 0.71, "r²SCAN+rVV10": 0.85, "optB88-vdW": 0.73, "RPBE": 1.07, "range": "0.36 eV, 43% of their mean size (0.14 eV without RPBE)", "signs": "agree"}, "in_rev-vdW-DF2": {"bonded": "Cl to 2 Ta", "bonded_on_the_clean_face": "Cl to 1 Si and 1 Ta", "bonds_to_the_slab_Å": {"Cl1–Ta(s)": [2.61, 2.67]}, "bader_charge_e": -0.57, "work_function_eV": {"the_layer_alone": 5.42, "with_it": 5.4}, "wavenumbers_cm-1": "141 206 227", "to_the_nearest_spectators_Å": ["Cl1–Cl(l) 3.08", "Cl1–Cl(l) 3.17", "Cl1–Cl(l) 3.38"], "structure_Å": "Cl1 0.00 0.00 0.91; Ta(s) 0.00 1.60 -1.24; Ta(s) 1.32 -1.24 -0.98; Cl(l) 0.03 3.08 0.93; Cl(l) -0.85 -2.87 1.93; Cl(l) -3.33 -0.55 0.89"}, "notes_on_the_results": {"doubts": ["Cl*, with the layer, moves an atom of the slab by about 1.5 Å, so it doesn't simply lie on the face as that was cut."]}, "run_times": ["a search for a fragment's layers with the learned potential PET-MAD (108 atoms): 3,490 s on 16 vCPUs (AMD EPYC).", "anneals by molecular dynamics, and relaxations with a learned potential, and not DFT (99 atoms): 97 s on one shared H100.", "relaxations with a learned potential, and not DFT, 2 runs (99 to 100 atoms): 2 s each on one shared H100.", "rev-vdW-DF2 relaxation of a slab in our DFT code, 10 runs (99 to 100 atoms): 101 to 221 s each on 16 vCPUs (AMD EPYC, Intel Xeon).", "rev-vdW-DF2 single point on a slab in our DFT code, with a search for lower electronic states, 7 runs (99 to 100 atoms): 46 to 464 s each on 16 vCPUs (AMD EPYC, Intel Xeon).", "a search for a fragment's poses with the learned potential PET-MAD (88 atoms): 91 s on 16 vCPUs (AMD EPYC).", "a search for a fragment's poses among spectators with the learned potential PET-MAD (100 atoms): 634 s on 16 vCPUs (Intel Xeon).", "r²SCAN+rVV10 single point on a slab in our DFT code, with a search for lower electronic states, 3 runs (99 to 100 atoms): 162 to 257 s each on 16 vCPUs (AMD EPYC, Intel Xeon).", "optB88-vdW single point on a slab in our DFT code, with a search for lower electronic states, 3 runs (99 to 100 atoms): 86 to 103 s each on 16 vCPUs (AMD EPYC, Intel Xeon).", "RPBE single point on a slab in our DFT code, with a search for lower electronic states, 3 runs (99 to 100 atoms): 40 to 97 s each on 16 vCPUs (AMD EPYC, Intel Xeon).", "rev-vdW-DF2 force constants of an adsorbate by finite differences in our DFT code (100 atoms): 151 s on 16 vCPUs (Intel Xeon)."]}